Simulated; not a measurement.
{"formula": "MgCdTe2", "space_group": "P3m1", "property": "relaxed structure and formation energy", "method": {"name": "r²SCAN+rVV10", "program": "dft", "known_error": "On compounds with a large volume per atom in our tests, it missed measured formation enthalpies by 0.06 eV per atom and volumes by 1.7% on average. Its competing phases and elements may have used any of our builds. Put on one zero, their energies agreed within 0.13 meV per atom in nine of ten, but about one magnetic run in fifty ended in another state."}, "notes": ["A learned potential took the relaxation's first steps, and DFT finished it. No distortion of lower symmetry was looked for, except any that an order of spins or orbitals brings, so the crystal may be unstable against one.", "The values with spin–orbit coupling rest on a further run, with no atom moved. All the others leave it out.", "The hull is built from a list of measured and predicted phases of these elements, in the same method. Most of those were relaxed by a learned potential and then loosely by DFT, which in a few left the potential's cell as it was.", "A label such as Te1 counts that element's sites, in the structure's order.", "The formation energy is relative to hcp Mg, hcp Cd and trigonal Te.", "The gap in r²SCAN+rVV10 is typically 20 to 30% too narrow, by our tests.", "With spin–orbit coupling a gap in r²SCAN+rVV10 is usually too narrow, so it needn't be nearer the real one than the gap without."], "caution": "Some of these results are doubtful; see the notes after them.", "values": {"formation_energy_eV_per_atom": -0.696, "energy_above_hull_meV_per_atom": 77, "cohesive_energy_eV_per_atom": 2.73, "band_gap_eV": 1.54, "gap_is_direct": false, "least_direct_gap_eV": 1.65, "density_g_per_cm3": 5.27, "volume_Å3_per_atom": 30.85, "magnetic_order": "none", "formation_energy_with_spin_orbit_eV_per_atom": -0.688, "band_gap_with_spin_orbit_eV": 1.27, "least_direct_gap_with_spin_orbit_eV": 1.39, "dimensions_of_bonding": 3, "is_polar": true, "nearest_neighbours_Å": {"Cd–Te": 2.75, "Mg–Te": 2.8}, "neighbours": {"Mg": "6 Te (3 at 2.80 and 3 at 3.30 Å) [MgTe₆ octahedron, uneven bonds, angles 84 to 104°]", "Cd": "4 Te (1 at 2.75 and 3 at 2.87 Å) [CdTe₄ tetrahedron, angles 100 to 117°]", "Te1": "1 Cd at 2.75 Å and 3 Mg at 2.80 Å", "Te2": "3 Cd at 2.87 Å and 3 Mg at 3.30 Å"}, "lowest_mixture_of_other_formulas": [{"formula": "CdTe", "space_group": "F-43m", "share_of_atoms": 0.5, "formation_energy_eV_per_atom": -0.517, "structure_is_from": "the Materials Project"}, {"formula": "MgTe", "space_group": "P6_3mc", "share_of_atoms": 0.5, "formation_energy_eV_per_atom": -1.029, "structure_is_from": "the Materials Project"}], "energy_above_that_mixture_meV_per_atom": 77}, "structure": {"cell": {"a": 4.405, "c": 7.344}, "sites": [["Mg", "1a", 0, 0, 0], ["Cd", "1b", "1/3", "2/3", 0.4666], ["Te", "1b", "1/3", "2/3", 0.841], ["Te", "1c", "2/3", "1/3", 0.2866]], "relaxed_in": "r²SCAN+rVV10", "before_relaxation": {"source": "a calculated one from the Alexandria database", "space_group": "P3m1", "cell": {"a": 4.468, "c": 7.408}, "sites": [["Mg", "1a", 0, 0, 0], ["Cd", "1b", "1/3", "2/3", 0.4673], ["Te", "1b", "1/3", "2/3", 0.845], ["Te", "1c", "2/3", "1/3", 0.2877]]}}, "notes_on_the_results": {"notes": ["In a separate calculation of its elastic constants at 0 K, a strain lowered the structure's energy, so it came out mechanically unstable. These values are for it undistorted.", "Through its 6 Te, Mg shares edges with 6 Mg and 3 Cd, and corners with 6 Cd. Through its 4 Te, Cd shares edges with 3 Mg, and corners with 6 Mg and 6 Cd (Cd–Te–Cd 100°).", "Another structure of this formula, one from the Materials Project in space group R3m, lies 75 meV per atom below the crystal. That structure has a formation energy of −0.771 eV per atom and 34.0 Å³ per atom, and is listed with 4 atoms in its primitive cell. On its own mesh of k-points, that structure's gap is 1.9 eV in r²SCAN+rVV10.", "No moments survive from a start with parallel spins.", "The band gap is indirect, from Γ to a point near k = (0.46, 0, 0.37). The least direct gap lies at Γ. Here k is in the reciprocal axes of the conventional cell."]}, "run_times": {"relaxation_and_ground_state": ["The learned potential PET-MAD, first guess at the structure, which DFT may not use (4 atoms): 16 s on 4 vCPUs (AMD EPYC).", "r²SCAN+rVV10 single point, 2 runs (4 atoms, 75 k-points): 6 s and 8 s (spin-polarised) on 4 vCPUs (AMD EPYC).", "r²SCAN+rVV10 relaxation, 2 runs (4 atoms): 12 s (75 k-points, 6 steps) and 15 s (375 k-points, 5 steps) on 4 vCPUs (AMD EPYC).", "r²SCAN+rVV10 single point with band energies, 3 runs (4 atoms, 75 k-points): from 8 s (bands at 45 k-points) to 9 s (bands at 69 k-points) on 4 vCPUs (AMD EPYC), summing to 25 s.", "r²SCAN+rVV10+SOC single point with band energies (4 atoms, 75 k-points, bands at 10 k-points): 12 s on 4 vCPUs (AMD EPYC).", "r²SCAN+rVV10+SOC single point with band energies (4 atoms, 75 k-points, with a search for the band edges over many further k-points): 10 s on 16 vCPUs (AMD EPYC).", "Together these used 8.9 vCPU-minutes."]}}